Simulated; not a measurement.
{"formula": "CuSb2F8", "space_group": "C2/m", "property": "a calculation that gave no result", "of": {"calculation": "magnetocrystalline anisotropy", "settings": {"functional": "r2SCAN", "self-consistent": false}}, "method": {"name": "magnetocrystalline anisotropy, for the crystal as relaxed in r²SCAN+U+rVV10 (U = 3 eV on Cu)", "program": "dft"}, "notes": ["The remaining notes are on the crystal's structure and ground state.", "In our tests on five chlorides and bromides, the gap in r²SCAN with a U was up to 1.5 eV too narrow. We have tested no fluoride, whose gap may be several eV too narrow.", "r²SCAN+U+rVV10 can choose the wrong magnetic order, or give one to a crystal that really has none."], "structure": {"cell": {"a": 9.624, "b": 7.511, "c": 4.762, "beta": 106.76}, "sites": [["Cu", "2a", 0, 0, 0], ["Sb", "4i", 0.3002, 0, 0.573], ["F", "4i", 0.1164, 0, 0.7554], ["F", "4i", 0.3885, 0, 0.241], ["F", "8j", 0.1552, 0.1685, 0.2985]], "relaxed_in": "r²SCAN+U+rVV10 (U = 3 eV on Cu)", "starting_structure": "a calculated one from the Alexandria database"}, "ground_state": {"method": "r²SCAN+U+rVV10", "program": "dft", "energy_above_hull_meV_per_atom": 72, "magnetic_order": "antiferromagnetic"}, "notes_on_the_results": {"notes": ["The anisotropy is not settled, since second variation couldn't be solved, and self-consistent runs alone aren't made for an order of so low a symmetry. The finest k-mesh has 36 points, with a smearing of 0.05 eV."]}, "run_times": {"this_calculation": ["r²SCAN single point with force-theorem magnetic anisotropy, stopped by an error (22 atoms, 36 k-points, spin-polarised): 43 s on 16 vCPUs (AMD EPYC).", "r²SCAN single point (22 atoms, 36 k-points, spin-polarised): 18 s on 16 vCPUs (AMD EPYC).", "pymatgen, Ewald sums of magnetic dipoles: 1 s on 4 vCPUs (AMD EPYC).", "Together these used 16 vCPU-minutes."]}}